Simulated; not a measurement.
{"formula": "Ti11Ni4Zn9", "space_group": "Cmmm", "property": "relaxed structure and formation energy", "method": {"name": "r²SCAN", "program": "dft", "known_error": "On alloys and other crystals with few anions or none in our tests, it missed measured formation enthalpies by 0.05 eV per atom and volumes by 1.5% on average. Its competing phases and elements may have used any of our builds. Put on one zero, their energies agreed within 0.13 meV per atom in nine of ten, but about one magnetic run in fifty ended in another state."}, "notes": ["A learned potential took the relaxation's first steps, and DFT finished it. No distortion of lower symmetry was looked for, except any that an order of spins or orbitals brings, so the crystal may be unstable against one.", "The hull is built from a list of measured and predicted phases of these elements, in the same method. Most of those were relaxed by a learned potential and then loosely by DFT, which in a few left the potential's cell as it was.", "In our tests the cohesive energies of 22 transition metals missed by 0.4 eV per atom on average, and a compound carries its elements' errors in proportion.", "The states at the Fermi level are averaged over about 0.1 eV.", "A label such as Ti1 counts that element's sites, in the structure's order.", "The formation energy is relative to ω-Ti (lower in r²SCAN than its usual form), ferromagnetic fcc Ni and hcp Zn.", "Our list of phases has no other structure of this formula, so none was compared.", "r²SCAN can give a metal moments that are too large, or that the real one lacks, and can choose the wrong order."], "caution": "Some of these results are doubtful; see the notes after them.", "values": {"formation_energy_eV_per_atom": -0.322, "energy_above_hull_meV_per_atom": 3, "cohesive_energy_eV_per_atom": 3.8, "band_gap_eV": 0.0, "states_at_fermi_level_per_eV_per_atom": 0.61, "unenhanced_sommerfeld_coefficient_mJ_per_K2_per_mol_of_atoms": 1.45, "density_g_per_cm3": 6.38, "volume_Å3_per_atom": 14.63, "magnetic_order": "ferromagnetic", "kind_of_order_is_decided_in_this_method": false, "net_moment_μB_per_formula_unit": 5.92, "dimensions_of_bonding": 3, "is_polar": false, "nearest_neighbours_Å": {"Ti–Ni": 2.47, "Zn–Zn": 2.58, "Ni–Zn": 2.61, "Ti–Zn": 2.71}, "neighbours": {"Ti1": "8 Zn at 2.71 Å and 4 Ti (2 at 2.96 and 2 at 2.97 Å) [cuboctahedron]", "Ti2 and Ti4": "4 Ni at 2.47 Å, 6 Zn at 2.81 to 2.87 Å and 2 Ti at 2.96 Å", "Ti3": "8 Zn (4 at 2.81 and 4 at 2.88 Å) and 5 Ti (2 at 2.96, 1 at 2.97 and 2 at 2.99 Å)", "Ti5": "2 Ni at 2.49 Å, 6 Zn (2 at 2.72, 2 at 2.76 and 2 at 2.79 Å) and 4 Ti (1 at 2.84, 2 at 2.96 and 1 at 2.99 Å)", "Ni": "6 Ti (4 at 2.47 and 2 at 2.49 Å) and 3 Zn (1 at 2.61, 1 at 2.62 and 1 at 2.69 Å)", "Zn1": "4 Ni at 2.69 Å, 8 Ti (4 at 2.86 and 4 at 2.87 Å) and 2 Zn at 2.96 Å", "Zn2": "3 Zn (1 at 2.58 and 2 at 2.96 Å), 1 Ni at 2.62 Å and 8 Ti (2 at 2.76, 2 at 2.79 and 4 at 2.81 Å) [anticuboctahedron]", "Zn3": "1 Ni at 2.61 Å, 3 Zn (1 at 2.65 and 2 at 2.96 Å) and 8 Ti at 2.71 to 2.88 Å [anticuboctahedron]"}, "shortest_distances_of_other_pairs_Å": {"Ni–Ni": 2.96}, "lowest_mixture_of_other_formulas": [{"formula": "Ti5Ni2Zn4", "space_group": "Pbam", "share_of_atoms": 0.917, "formation_energy_eV_per_atom": -0.33, "structure_is_from": "Alexandria"}, {"formula": "TiZn", "space_group": "P4/mmm", "share_of_atoms": 0.083, "formation_energy_eV_per_atom": -0.263, "structure_is_by_analogy": true}], "energy_above_that_mixture_meV_per_atom": 3}, "structure": {"cell": {"a": 12.602, "b": 18.857, "c": 2.955}, "sites": [["Ti", "2a", 0, 0, 0], ["Ti", "4g", 0.3051, 0, 0], ["Ti", "4i", 0, 0.1575, 0], ["Ti", "4i", 0, 0.3703, 0], ["Ti", "8p", 0.2359, 0.1754, 0], ["Ni", "8q", 0.1509, 0.3994, 0.5], ["Zn", "2c", 0.5, 0, 0.5], ["Zn", "8q", 0.1025, 0.264, 0.5], ["Zn", "8q", 0.1468, 0.0703, 0.5]], "relaxed_in": "r²SCAN", "before_relaxation": {"source": "a calculated one from the Alexandria database", "space_group": "Cmmm", "cell": {"a": 12.614, "b": 18.92, "c": 3.004}, "sites": [["Ti", "2a", 0, 0, 0], ["Ti", "4g", 0.3001, 0, 0], ["Ti", "4i", 0, 0.1586, 0], ["Ti", "4i", 0, 0.3663, 0], ["Ti", "8p", 0.2385, 0.1739, 0], ["Ni", "8q", 0.1516, 0.399, 0.5], ["Zn", "2c", 0.5, 0, 0.5], ["Zn", "8q", 0.1046, 0.2612, 0.5], ["Zn", "8q", 0.1431, 0.0719, 0.5]]}}, "notes_on_the_results": {"notes": ["Another state ties with parallel spins, which are shown by convention.", "The relaxed crystal is itself among the listed phases, one from Alexandria.", "The magnetic order is undecided, since the lowest states are too close to rank with confidence."]}, "run_times": {"relaxation_and_ground_state": ["The learned potential PET-OMat, first guess at the structure, which DFT may not use (24 atoms): 8 s on 4 vCPUs (Intel Xeon).", "r²SCAN single point, 2 runs (24 atoms): 38 s (108 k-points, light settings) and 75 s (32 k-points, spin-polarised) on 4 vCPUs.", "r²SCAN single point, 23 runs (spin-polarised): from 10 s (24 atoms, 108 k-points, light settings) to 3.4 min (96 atoms, 3×3×3 k-mesh, light settings) on 16 vCPUs, summing to 22 min.", "r²SCAN relaxation, 4 runs (spin-polarised): from 44 s (24 atoms, 126 k-points, 6 steps) to 72 s (48 atoms, 56 k-points, 5 steps) on 16 vCPUs, summing to 3.9 min.", "r²SCAN single point, 2 runs (48 atoms, 48 k-points, spin-polarised, light settings): 2.2 to 13 min each on 16 vCPUs (Intel Xeon).", "r²SCAN single point with band energies (24 atoms, 288 k-points, bands at 129 k-points, spin-polarised): 2.4 min on 16 vCPUs (Intel Xeon).", "Together these used 12 vCPU-hours."]}}